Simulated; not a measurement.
{"formula": "HfTi4S8", "space_group": "R-3m", "property": "relaxed structure and formation energy", "method": {"name": "r²SCAN", "program": "dft", "known_error": "On compounds other than oxides and halides in our tests, it missed measured formation enthalpies by 0.06 eV per atom and volumes by 1.6% on average. Its competing phases and elements may have used any of our builds. Put on one zero, their energies agreed within 0.13 meV per atom in nine of ten, but about one magnetic run in fifty ended in another state."}, "notes": ["A learned potential took the relaxation's first steps, and DFT finished it. No distortion of lower symmetry was looked for, except any that an order of spins or orbitals brings, so the crystal may be unstable against one.", "The values with spin–orbit coupling rest on a further run, with no atom moved and the spins started along c. All the others leave it out.", "The hull is built from a list of measured and predicted phases of these elements, in the same method. Most of those were relaxed by a learned potential and then loosely by DFT, which in a few left the potential's cell as it was.", "In our tests the cohesive energies of 22 transition metals missed by 0.4 eV per atom on average, and a compound carries its elements' errors in proportion.", "The states at the Fermi level are averaged over about 0.1 eV.", "A label such as Ti1 counts that element's sites, in the structure's order.", "The formation energy is relative to hcp Hf, ω-Ti (lower in r²SCAN than its usual form) and orthorhombic S₈.", "Our list of phases has no other structure of this formula, so none was compared."], "caution": "Some of these results are doubtful; see the notes after them.", "structure": {"cell": {"a": 6.898, "c": 17.717}, "sites": [["Hf", "3a", 0, 0, 0], ["Ti", "3b", 0, 0, 0.5], ["Ti", "9d", 0.5, 0, 0.5], ["S", "6c", 0, 0, 0.2442], ["S", "18h", 0.1641, 0.8359, 0.5822]], "relaxed_in": "r²SCAN", "before_relaxation": {"source": "a calculated one from the Alexandria database", "space_group": "R-3m", "cell": {"a": 6.877, "c": 17.845}, "sites": [["Hf", "3a", 0, 0, 0], ["Ti", "3b", 0, 0, 0.5], ["Ti", "9d", 0.5, 0, 0.5], ["S", "6c", 0, 0, 0.2444], ["S", "18h", 0.1636, 0.8364, 0.5826]]}}, "values": {"formation_energy_eV_per_atom": -1.642, "energy_above_hull_meV_per_atom": 36, "cohesive_energy_eV_per_atom": 5.39, "band_gap_eV": 0.0, "states_at_fermi_level_per_eV_per_atom": 0.49, "unenhanced_sommerfeld_coefficient_mJ_per_K2_per_mol_of_atoms": 1.17, "density_g_per_cm3": 4.27, "volume_Å3_per_atom": 18.72, "magnetic_order": "ferrimagnetic", "kind_of_order_is_decided_in_this_method": false, "net_moment_μB_per_formula_unit": 0.88, "formation_energy_with_spin_orbit_eV_per_atom": -1.641, "band_gap_with_spin_orbit_eV": 0.0, "states_at_fermi_level_with_spin_orbit_per_eV_per_atom": 0.52, "dimensions_of_bonding": 3, "is_polar": false, "nearest_neighbours_Å": {"Ti–S": 2.42, "Hf–S": 2.51}, "neighbours": {"Hf": "6 S at 2.51 Å [HfS₆ octahedron]", "Ti1": "6 S at 2.44 Å [TiS₆ octahedron]", "Ti2": "6 S (2 at 2.42 and 4 at 2.48 Å) [TiS₆ octahedron]", "S1": "3 Ti at 2.42 Å", "S2": "3 Ti (1 at 2.44 and 2 at 2.48 Å) and 1 Hf at 2.51 Å"}, "shortest_distances_of_other_pairs_Å": {"Ti–Ti": 3.45, "Hf–Ti": 3.56}, "lowest_mixture_of_other_formulas": [{"formula": "Ti2S3", "space_group": "Cc", "share_of_atoms": 0.769, "formation_energy_eV_per_atom": -1.641, "structure_is_by_analogy": true}, {"formula": "HfS2", "space_group": "P-3m1", "share_of_atoms": 0.231, "formation_energy_eV_per_atom": -1.804, "structure_is_from": "the Materials Project"}], "energy_above_that_mixture_meV_per_atom": 36}, "notes_on_the_results": {"notes": ["Through its 6 S, Hf shares edges with 6 Ti, and corners with 6 Ti. Through its 6 S, Ti1 shares edges with 6 Ti, and corners with 6 Hf. Through its 6 S, Ti2 shares edges with 2 Hf and 6 Ti.", "The relaxed crystal is itself among the listed phases, one from Alexandria.", "The magnetic order is undecided, since the lowest states are too close to rank with confidence. DFT often gives a metal weak moments that the real one lacks, so this one's may not be real."]}, "run_times": {"relaxation_and_ground_state": ["The learned potential PET-MAD, first guess at the structure, which DFT may not use (13 atoms): 11 s on 4 vCPUs (Intel Xeon).", "r²SCAN single point, 5 runs (13 atoms): from 10 s (50 k-points, spin-polarised) to 62 s (150 k-points, spin-polarised, light settings) on 4 vCPUs, summing to 2.0 min.", "r²SCAN single point, 2 runs (13 atoms, spin-polarised): 9 s (7×7×7 k-mesh) and 21 s (5×5×5 k-mesh, light settings) on 16 vCPUs.", "r²SCAN relaxation (13 atoms, 196 k-points, spin-polarised, 6 steps): 4 s on one H100 GPU.", "r²SCAN relaxation (13 atoms, 196 k-points, spin-polarised, 6 steps): 12 s on 16 vCPUs (AMD EPYC).", "r²SCAN single point, 2 runs (spin-polarised, light settings): 1.8 min (13 atoms, 5×5×5 k-mesh) and 2.0 min (26 atoms, 75 k-points) on 4 vCPUs (Intel Xeon).", "r²SCAN single point (26 atoms, 75 k-points, spin-polarised, light settings): 15 s on 16 vCPUs (Intel Xeon 6975P-C).", "r²SCAN single point with band energies (13 atoms, 7×7×7 k-mesh, bands at 111 k-points, spin-polarised): 3 s on one H100 GPU.", "r²SCAN single point with density of states (13 atoms, 108 k-points, 864-point k-mesh for the density of states, spin-polarised): 37 s on 4 vCPUs (Intel Xeon 6975P-C).", "r²SCAN+SOC single point with density of states (13 atoms, 108 k-points, 864-point k-mesh for the density of states): 7.9 min on 4 vCPUs (Intel Xeon 6975P-C).", "Together these used 73 vCPU-minutes and 7 s of an H100."]}}